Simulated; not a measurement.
{"formula": "MoSe2", "space_group": "P6_3/mmc", "property": "point defect", "of": {"defect": "O on Se's site"}, "method": {"name": "HSE06 supercell at one k-point, with the atoms held where r²SCAN+rVV10 left them after a search in PBEsol, and corrected for its size", "program": "VASP 6.6.1, with our DFT code for the band gap and the permittivities, and pydefect 0.10.1 for the correction", "known_error": "This sort of defect wasn't checked systematically, but donors' levels deeper than 0.1 eV were 0.3 eV from measured ones on average, and anion vacancies' 0.5 eV."}, "notes": ["Charges from +2 to −2 were calculated, in a supercell of 54 atoms whose images lie 9.9 Å apart. There, at one mean-value k-point, away from Γ, VASP relaxed 13 defect structures with PBEsol, and then, with r²SCAN+rVV10, the best at each charge that the defect held. A relaxation stops, often at its first step in the second functional, once it is predicted to gain under 4 meV more in the first or 8 meV in the second, and that gain is counted. One that runs out of steps may have up to 50 meV left. The size correction (after Kumagai and Oba) uses a static permittivity of 6.5 to 16.3 by axis.", "VASP then ran HSE06 on one of the defect's structures and on the perfect cell, with the atoms held. Those are the states that were stable in r²SCAN or might become so, and the hybrid hasn't tested any other charge. The valence-band top is the perfect cell's highest level, moved by r²SCAN's step from its k-point to the true top, and the gap of 1.5 eV is HSE06's by our DFT code.", "An electron that might trap itself beside it wasn't sought. Only the nearest neighbours are listed, so longer bonds may be left out.", "The remaining notes are on the crystal's structure and ground state.", "A real form can lie above another if it is made at high pressure or temperature. DFT can also misrank two forms, as r²SCAN puts rutile above anatase, and hcp Co above bcc."], "caution": "Some of these results are doubtful; see the notes after them.", "values": {"host_band_gap_eV": 1.48, "stable_charges": [0], "transition_levels": []}, "structure": {"cell": {"a": 3.309, "c": 13.224}, "sites": [["Mo", "2b", 0, 0, 0.25], ["Se", "4f", "1/3", "2/3", 0.1248]], "relaxed_in": "r²SCAN+rVV10", "starting_structure": "a calculated one from the Materials Project"}, "ground_state": {"method": "r²SCAN+rVV10", "program": "our DFT code", "energy_above_hull_meV_per_atom": 6, "magnetic_order": "none"}, "notes_on_the_results": {"notes": ["The perfect crystal gains by a distortion that a defect or a carrier set off in another calculation, so it is probably unstable at 0 K, and these numbers are for the undistorted form.", "The defect is neutral at every Fermi level, with no level found in the gap. No positive state was found to be stable in the gap. No negative state was found to be stable in the gap.", "Counting from the valence-band top, the study from r²SCAN+rVV10's energies, in the same gap, has no level in the gap.", "At a charge of 0, it has 3 Mo at 2.07 Å, where Se had 3 Mo at 2.53 Å, and lies 0.6 Å off the site.", "The remaining notes are on the crystal's structure and ground state.", "The crystal lies 6 meV per atom above another structure of this formula, one from the Materials Project in space group R3m.", "At its size, the gap in r²SCAN+rVV10 is typically 20 to 40% too narrow, by our tests, and can be under half the real one."]}, "run_times": {"this_property": ["Our DFT code, r²SCAN single point, 2 runs (6 atoms): 4 s (98 k-points) and 5 s (363 k-points) on 4 vCPUs (Intel Xeon).", "Our DFT code, r²SCAN single point with band energies, 4 runs (6 atoms): from 3 s (98 k-points, bands at 22 k-points) to 7 s (98 k-points, bands at 70 k-points) on 4 vCPUs, summing to 19 s.", "Our DFT code, HSE06 single point with band energies (6 atoms, 128 k-points, bands at 3 k-points): 32 s on 16 vCPUs (AMD EPYC).", "Our DFT code, r²SCAN DFPT Γ-point phonons, permittivity and Born charges with their ground state (6 atoms, 128 k-points, 128-point k-mesh for the density and further k-points of its own for the field's response): 53 s on 4 vCPUs (AMD EPYC).", "pydefect, finite-size charge corrections, 12 runs: 2 s each on 4 vCPUs (AMD EPYC), summing to 24 s.", "Its runs, timed or not, include those on the perfect crystal, and the semilocal search for the defect's structures."]}}